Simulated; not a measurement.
{"formula": "KSnS3", "space_group": "P-1", "property": "electric field gradients and quadrupole couplings", "method": {"name": "r²SCAN+rVV10", "program": "dft", "known_error": "In our tests on 74 crystals, 83 quadrupole couplings of various elements lay typically 10% from the measured ones, and within 25% four times in five, though small ones can be far off."}, "notes": ["The gradients are for atoms at rest. Vzz is the tensor's principal value of largest size. A coupling is the size of eQVzz/h, for the isotope's tabulated quadrupole moment Q (Stone, IAEA, INDC(NDS)-0833, 2021). A site's number counts its element's sites in the structure's order.", "Spin–orbit coupling is left out, which can move the gradients at and beside Sn. In our tests it moved some heavy elements' by next to nothing, and Bi's in Bi₂Se₃ by over half.", "The remaining notes are on the crystal's structure and ground state.", "The gap in r²SCAN+rVV10 is typically 20 to 30% too narrow, by our tests."], "caution": "Some of these results are doubtful; see the notes after them.", "structure": {"cell": {"a": 6.615, "b": 6.269, "c": 7.836, "alpha": 91.68, "beta": 117.06, "gamma": 111.08}, "sites": [["K", "2i", 0.2453, 0.1768, 0.3622], ["Sn", "2i", 0.2261, 0.5326, 0.9228], ["S", "2i", 0.1683, 0.6396, 0.6025], ["S", "2i", 0.248, 0.6817, 0.2245], ["S", "2i", 0.3132, 0.1886, 0.9467]], "relaxed_in": "r²SCAN+rVV10", "starting_structure": "a calculated one, made by putting other elements into a structure from the Materials Project or the Crystallography Open Database and relaxing it with the learned potential PET-OMat"}, "values": {"sites": {"K": {"Vzz_1e21_V_per_m2": 0.72, "asymmetry": 0.62, "Vzz_axis": "at 80° to its shortest bond (to S)", "isotope": "39K", "quadrupole_coupling_size_MHz": 1.05, "highest_NQR_line_MHz": 0.558}, "Sn": {"Vzz_1e21_V_per_m2": -4.56, "asymmetry": 0.41}, "S1": {"Vzz_1e21_V_per_m2": 23.0, "asymmetry": 0.91, "isotope": "33S", "quadrupole_coupling_size_MHz": 38.7, "highest_NQR_line_MHz": 21.9}, "S2": {"Vzz_1e21_V_per_m2": -11.2, "asymmetry": 0.89, "isotope": "33S", "quadrupole_coupling_size_MHz": 18.8, "highest_NQR_line_MHz": 10.6}, "S3": {"Vzz_1e21_V_per_m2": -12.3, "asymmetry": 0.69, "isotope": "33S", "quadrupole_coupling_size_MHz": 20.6, "highest_NQR_line_MHz": 11.1}}}, "ground_state": {"method": "r²SCAN+rVV10", "program": "dft", "energy_above_hull_meV_per_atom": 22, "magnetic_order": "none"}, "notes_on_the_results": {"notes": ["Where the asymmetry is near 1, Vzz's sign and axis say little."]}, "run_times": {"this_property": ["r²SCAN+rVV10 single point with electric field gradients (10 atoms, 168 k-points): 12 s on 16 vCPUs (Intel Xeon)."]}}